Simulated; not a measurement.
{"material": "amorphous As₃₇Ge₂₈Te₃₅", "family": "selector and phase-change alloys", "design": {"base": "Ge", "second": "Te", "second_percent": 35, "third": "As", "third_percent": 37, "fourth": null, "fourth_percent": 0}, "nominal_atomic_percent": {"As": 37.0, "Ge": 28.0, "Te": 35.0}, "method": "One cell of this glass, which learned potentials quenched from the melt and DFT then relaxed. One cell's values scatter about the glass's. The melts were cooled under a load, which was chosen to bring six trial glasses near their measured densities. So fast a quench leaves more disorder than a real glass has, and the composition may really crystallise or unmix. VASP then calculated the cells in r²SCAN+rVV10 at one k-point, without spin. A cell counts as relaxed if no force is over 0.15 eV/Å. A learned potential proposes how the ions follow a strain or a field, and directions in which it slides are pinned. That can leave one cell's modulus a fifth too high. The moduli are Voigt's averages, an upper bound. Neighbours are counted within 0.4 Å of the sum of their covalent radii but not across four-membered rings, and their means are over the atoms. The mean bond length averages each kind of bond's median. The formation energy is from the elements' crystals and molecules, whose runs had their own cutoff and k-meshes, with no correction. The electrons' responses are plain r²SCAN's. The spectrum is of independent electrons on a finer mesh, with the empty bands raised by HSE06's shift. Tauc's line is fitted where α is 100,000 to 400,000 per cm. The index is at 1550 nm, from that spectrum alone. The index leaves out the defects' absorption, below the Tauc gap or under 0.25 eV in r²SCAN. A nearly gapless cell's index can be a fifth from the others'.", "check_against_measurements": {"summary": "Against measurements on chalcogenide films and glasses, this method's mean error, and its root-mean-square error in a change, were: density 3% low and 4% (32 cases, and 1 with no value); Young's modulus 14% low and 20% (32 cases); index 7% high and 11% (18 cases); dielectric constant κ 4% high and 24% (8 cases, and 2 with no value); Tauc gap 22% low and 29% (27 cases). Over amorphous materials of all sorts, they were 1% high and 2% for 50 bond lengths, and 1% high and 13% for 53 coordination numbers. Between like materials the Tauc gap did no better than predicting no change. There were too few cases to judge dielectric constant κ. No formation energy or thermal conductivity was compared.", "properties": {"density": {"bar": "met", "least_change_taken_as_resolved": "10%"}, "Young's modulus": {"bar": "missed, with an error in a change of 20%, against a bar of 13% and 44% for predicting no change", "least_change_taken_as_resolved": "22%"}, "refractive index": {"bar": "missed, with an error in a change of 11%, against a bar of 3.5% and 22% for predicting no change", "least_change_taken_as_resolved": "13%"}, "mean bond length": {"bar": "missed, with an error in a change of 2.7% among films, against a bar of 2% and 22% for predicting no change", "least_change_taken_as_resolved": "4%"}, "mean coordination number": {"bar": "missed, with an error in a change of 13% (15% among films), against a bar of 10% and 69% for predicting no change", "least_change_taken_as_resolved": "17%"}}, "failed": {"Tauc gap, between like materials": "an error in a change of 29%, against a bar of 9% and 24% for predicting no change"}}, "atoms_in_the_cell": {"As": 36, "Ge": 27, "Te": 34}, "density_g_per_cm3": 5.183, "youngs_modulus_gpa": 29.205, "mean_coordination": 2.928, "mean_bond_length_angstrom": 2.564, "formation_energy_ev_per_atom": 0.082, "refractive_index": 4.285, "tauc_gap_ev": 0.584, "bulk_modulus_gpa": 22.147, "shear_modulus_gpa": 11.406, "hse06_gap_between_levels_at_gamma_ev": 0.852, "failures": ["It gave no response to a field. Its Born charges missed their sum rule by over 0.1 e an atom, as a stalled run's can, and it is left out."], "structure_from_the_learned_potential": {"cubic_cell_side_angstrom": 14.25, "positions_angstrom": {"As": [[3.185, 0.404, 4.14], [12.237, 4.279, 11.942], [13.703, 2.502, 11.114], [9.29, 4.537, 13.608], [3.955, 12.384, 4.864], [2.317, 12.188, 6.725], [11.13, 11.619, 3.82], [0.343, 7.703, 1.43], [12.149, 0.707, 10.318], [4.202, 9.721, 12.463], [2.478, 13.116, 10.318], [1.699, 4.379, 5.9], [2.234, 11.288, 3.502], [8.884, 11.159, 7.369], [11.774, 13.71, 6.705], [8.203, 13.554, 7.0], [12.05, 2.646, 0.795], [6.191, 6.738, 11.214], [0.808, 8.941, 13.512], [7.685, 13.214, 4.587], [8.472, 7.127, 12.007], [3.131, 0.868, 11.686], [0.863, 6.635, 6.412], [13.679, 9.872, 2.119], [2.495, 10.763, 13.906], [10.679, 2.583, 12.911], [13.261, 12.727, 4.937], [13.116, 10.44, 14.01], [11.395, 9.385, 2.88], [5.439, 3.105, 6.88], [8.419, 2.186, 2.528], [13.65, 2.354, 7.126], [13.519, 0.209, 8.288], [13.438, 4.487, 14.104], [8.126, 8.937, 4.125], [9.397, 7.915, 6.023]], "Ge": [[10.065, 3.824, 1.564], [8.712, 5.536, 5.686], [11.67, 8.289, 5.096], [0.044, 5.895, 8.639], [3.151, 9.946, 7.473], [7.16, 3.371, 13.594], [9.756, 0.36, 3.765], [12.496, 6.665, 0.567], [1.864, 7.092, 9.936], [11.797, 8.77, 10.433], [3.763, 3.861, 12.639], [6.338, 10.215, 13.756], [3.642, 10.283, 1.785], [5.938, 13.211, 12.086], [6.81, 7.36, 8.817], [6.102, 13.244, 8.3], [0.991, 13.942, 1.653], [5.282, 3.642, 4.468], [11.272, 11.56, 7.836], [3.587, 4.561, 7.468], [8.945, 11.153, 4.92], [11.492, 3.479, 7.634], [3.635, 13.584, 8.145], [0.97, 1.207, 12.831], [0.366, 3.503, 9.044], [4.376, 11.695, 11.04], [4.254, 7.511, 4.571]], "Te": [[10.15, 2.121, 9.4], [3.961, 7.001, 8.225], [10.221, 12.857, 1.73], [13.36, 0.577, 3.471], [1.462, 9.647, 9.686], [13.129, 6.159, 4.738], [5.256, 4.552, 0.602], [6.181, 4.07, 11.12], [11.897, 11.52, 10.354], [7.62, 4.869, 7.958], [2.964, 4.547, 3.631], [5.91, 11.552, 1.712], [2.868, 3.145, 9.525], [5.952, 9.466, 5.49], [5.508, 1.34, 3.304], [1.957, 9.072, 4.948], [5.74, 10.745, 9.059], [9.068, 8.896, 10.165], [6.73, 0.615, 10.276], [4.34, 0.017, 13.872], [10.631, 6.243, 2.425], [10.216, 3.417, 5.339], [1.636, 2.257, 0.847], [4.185, 7.786, 1.914], [12.871, 9.647, 6.962], [13.724, 13.525, 13.528], [8.016, 11.805, 12.586], [11.357, 8.588, 13.302], [7.7, 8.118, 0.118], [2.428, 6.245, 12.345], [8.004, 0.974, 0.28], [3.044, 1.435, 6.602], [6.981, 5.497, 3.711], [11.67, 5.963, 8.565]]}}, "structure_relaxed_by_dft": {"cubic_cell_side_angstrom": 14.231, "positions_angstrom": {"As": [[3.139, 0.504, 4.103], [11.938, 4.07, 11.771], [13.706, 2.508, 11.034], [9.22, 4.274, 13.471], [3.797, 12.405, 4.775], [2.22, 12.238, 6.685], [11.21, 11.589, 3.813], [0.347, 7.544, 1.229], [12.259, 0.642, 10.235], [4.259, 9.697, 12.39], [2.478, 13.076, 10.311], [1.668, 4.453, 5.922], [2.029, 11.385, 3.366], [8.834, 11.219, 7.295], [11.837, 13.666, 6.704], [8.153, 13.617, 6.843], [12.117, 2.585, 0.739], [6.184, 6.607, 11.399], [0.761, 8.929, 13.362], [7.648, 13.212, 4.43], [8.481, 7.047, 12.226], [3.166, 0.901, 11.594], [0.861, 6.724, 6.369], [13.762, 9.689, 2.159], [2.459, 10.737, 13.721], [10.635, 2.285, 12.906], [13.345, 12.617, 5.003], [13.164, 10.477, 14.124], [11.444, 9.34, 2.896], [5.378, 3.062, 6.833], [8.447, 2.227, 2.562], [13.696, 2.354, 7.038], [13.638, 0.198, 8.215], [13.274, 4.477, 13.833], [8.133, 8.945, 4.079], [9.369, 7.979, 6.024]], "Ge": [[10.092, 3.751, 1.477], [8.663, 5.587, 5.82], [11.673, 8.262, 5.125], [0.059, 5.954, 8.619], [3.158, 9.975, 7.349], [7.056, 3.136, 13.62], [9.778, 0.366, 3.774], [12.379, 6.66, 0.412], [1.867, 7.1, 9.975], [11.761, 8.755, 10.481], [3.682, 3.935, 12.821], [6.318, 10.229, 13.779], [3.48, 10.307, 1.698], [5.984, 13.277, 12.042], [6.915, 7.286, 9.036], [6.101, 13.234, 8.211], [1.003, 13.9, 1.619], [5.251, 3.636, 4.433], [11.225, 11.525, 7.827], [3.586, 4.599, 7.483], [8.948, 11.176, 4.829], [11.538, 3.492, 7.592], [3.632, 13.554, 8.119], [1.008, 1.259, 12.784], [0.371, 3.549, 8.973], [4.438, 11.716, 11.01], [4.129, 7.587, 4.583]], "Te": [[10.246, 2.041, 9.345], [4.02, 6.961, 8.36], [10.42, 12.887, 1.722], [13.565, 0.564, 3.647], [1.502, 9.656, 9.593], [13.137, 6.126, 4.724], [5.304, 4.524, 0.712], [6.022, 3.962, 11.177], [11.766, 11.49, 10.375], [7.793, 4.888, 8.165], [2.88, 4.424, 3.603], [5.81, 11.447, 1.795], [2.858, 3.212, 9.576], [5.97, 9.429, 5.517], [5.529, 1.313, 3.293], [1.808, 9.194, 4.916], [5.815, 10.764, 9.051], [8.986, 8.842, 10.321], [6.93, 0.566, 10.164], [4.392, 0.191, 13.811], [10.552, 6.215, 2.273], [10.162, 3.488, 5.356], [1.698, 2.241, 0.85], [3.833, 7.771, 1.915], [12.872, 9.625, 7.015], [13.737, 13.55, 13.464], [8.03, 11.866, 12.677], [11.286, 8.81, 13.289], [7.648, 8.131, 0.283], [2.472, 6.394, 12.465], [7.975, 0.785, 0.466], [3.123, 1.492, 6.587], [6.926, 5.566, 3.846], [11.665, 5.997, 8.55]]}}, "run_times": ["melt and quench on a learned NEP in LAMMPS, and an anneal on PET-MAD-S 1.6, 6 runs (97 to 103 atoms): 1,063 to 1,611 s each on 4 vCPUs (AMD EPYC).", "r²SCAN+rVV10 relaxation in VASP, 6 runs (97 to 103 atoms): 458 to 774 s each on 16 vCPUs (AMD EPYC, Intel Xeon).", "r²SCAN response to a field in VASP, 3 runs (97 to 103 atoms): 2,236 to 4,884 s each on 16 vCPUs (AMD EPYC, Intel Xeon).", "r²SCAN+rVV10 elastic constants in VASP, 6 runs (97 to 103 atoms): 648 to 1,539 s each on 16 vCPUs (AMD EPYC).", "HSE06 levels in VASP, 4 runs (97 to 103 atoms): 149 to 473 s each on 16 vCPUs (AMD EPYC, Intel Xeon).", "r²SCAN optical spectrum in VASP, 4 runs (97 to 103 atoms): 702 to 996 s each on 16 vCPUs (AMD EPYC).", "r²SCAN+rVV10 force constants in VASP, 2 runs (103 atoms): 513 to 753 s each on 16 vCPUs (AMD EPYC, Intel Xeon).", "r²SCAN response to a field in VASP, with no result: 93 s on 16 vCPUs (AMD EPYC)."]}